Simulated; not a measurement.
{"formula": "SrIr2B2", "space_group": "Fddd", "property": "shifts of the vibrations at Γ with pressure", "method": {"name": "harmonic modes at Γ, from force constants by perturbation theory in r²SCAN, in cells with 2% less and more volume, with the shape and atoms relaxed", "program": "The DFT code, with our own scripts for the modes and their slopes", "known_error": "In our only test on a metal, Sb, the slope was nearly twice the measured one, while in 14 insulators without moments, half of 62 measured slopes, all under 10 cm⁻¹ per GPa, were met within 0.4."}, "notes": ["A Grüneisen parameter is −d ln ν/d ln V, and a slope is that times the frequency over the bulk modulus, both at zero pressure and 0 K.", "In our tests, two codes' Grüneisen parameters differed by up to 0.15 for lines above 170 cm⁻¹, and mostly by up to 0.4 for those from 90 to 150, and none under 90 was compared. For a line near 90 cm⁻¹ that pressure softens fast, they were −5.9 and −4.4.", "In our tests on 20 non-magnetic metals in r²SCAN, 1.5 times the k-points along each axis changed the highest line's Grüneisen parameter by 3% or less in 18, and by 10 and 14% in the other two.", "The k-points can move a metal's low modes far: in our tests a denser mesh raised one by half in one metal, and made a large imaginary one real in another.", "The values leave out spin–orbit coupling."], "caution": "Some of these results are doubtful; see the notes after them.", "structure": {"origin_choice": 2, "cell": {"a": 6.064, "b": 9.42, "c": 10.707}, "sites": [["Sr", "8a", 0.125, 0.125, 0.125], ["Ir", "16g", 0.125, 0.125, 0.4941], ["B", "16f", 0.125, 0.4512, 0.125]], "relaxed_in": "r²SCAN", "starting_structure": "a measured one from the Crystallography Open Database"}, "values": {"highest_mode_slope_cm-1_per_GPa": 7.4, "highest_mode_gruneisen_parameter": 1.66, "least_gruneisen_parameter_of_modes_from_50_cm-1": 0.58, "modes": [{"frequency_cm-1": 95, "symmetry": "B1u", "allowed_in": "infrared", "gruneisen_parameter": 1.9, "slope_cm-1_per_GPa": 1.0, "kinetic_energy_and_motion": "Sr 81%, Ir 18%"}, {"frequency_cm-1": 104, "symmetry": "B3u", "allowed_in": "infrared", "gruneisen_parameter": 1.6, "slope_cm-1_per_GPa": 0.9, "kinetic_energy_and_motion": "Ir 76%, Sr 24%"}, {"frequency_cm-1": 116, "symmetry": "B1g", "allowed_in": "Raman", "gruneisen_parameter": 0.8, "slope_cm-1_per_GPa": 0.5, "kinetic_energy_and_motion": "Sr 73%, Ir 25%"}, {"frequency_cm-1": 128, "symmetry": "B2u", "allowed_in": "infrared", "gruneisen_parameter": 2.1, "slope_cm-1_per_GPa": 1.5, "kinetic_energy_and_motion": "Sr 54%, Ir 46%"}, {"frequency_cm-1": 134, "symmetry": "B3g", "allowed_in": "Raman", "gruneisen_parameter": 0.6, "slope_cm-1_per_GPa": 0.5, "kinetic_energy_and_motion": "Ir 92%"}, {"frequency_cm-1": 139, "symmetry": "B2g", "allowed_in": "Raman", "gruneisen_parameter": 0.9, "slope_cm-1_per_GPa": 0.7, "kinetic_energy_and_motion": "Sr 64%, Ir 35%"}, {"frequency_cm-1": 140, "symmetry": "B1g", "allowed_in": "Raman", "gruneisen_parameter": 1.4, "slope_cm-1_per_GPa": 1.1, "kinetic_energy_and_motion": "Ir 75%, Sr 24%"}, {"frequency_cm-1": 145, "symmetry": "B3g", "allowed_in": "Raman", "gruneisen_parameter": 1.5, "slope_cm-1_per_GPa": 1.2, "kinetic_energy_and_motion": "Sr 86%"}, {"frequency_cm-1": 165, "symmetry": "B3u", "allowed_in": "infrared", "gruneisen_parameter": 1.7, "slope_cm-1_per_GPa": 1.6, "kinetic_energy_and_motion": "Sr 58%, Ir 41%"}, {"frequency_cm-1": 174, "symmetry": "B2u", "allowed_in": "infrared", "gruneisen_parameter": 1.57, "slope_cm-1_per_GPa": 1.6, "kinetic_energy_and_motion": "Ir 72%, Sr 28%"}, {"frequency_cm-1": 180, "symmetry": "B2g", "allowed_in": "Raman", "gruneisen_parameter": 1.05, "slope_cm-1_per_GPa": 1.1, "kinetic_energy_and_motion": "Ir 65%, Sr 34%"}, {"frequency_cm-1": 180, "symmetry": "Ag", "allowed_in": "Raman", "gruneisen_parameter": 1.51, "slope_cm-1_per_GPa": 1.5, "kinetic_energy_and_motion": "Ir 99%"}, {"frequency_cm-1": 189, "symmetry": "Au", "allowed_in": "neither Raman nor infrared", "gruneisen_parameter": 1.79, "slope_cm-1_per_GPa": 1.9, "kinetic_energy_and_motion": "Ir 100%"}, {"frequency_cm-1": 195, "symmetry": "B3g", "allowed_in": "Raman", "gruneisen_parameter": 1.61, "slope_cm-1_per_GPa": 1.8, "kinetic_energy_and_motion": "Ir 91%"}, {"frequency_cm-1": 205, "symmetry": "B2g", "allowed_in": "Raman", "gruneisen_parameter": 2.19, "slope_cm-1_per_GPa": 2.5, "kinetic_energy_and_motion": "Ir 97%"}, {"frequency_cm-1": 349, "symmetry": "B3g", "allowed_in": "Raman", "gruneisen_parameter": 0.68, "slope_cm-1_per_GPa": 1.3, "kinetic_energy_and_motion": "B 98%"}, {"frequency_cm-1": 373, "symmetry": "B1g", "allowed_in": "Raman", "gruneisen_parameter": 0.8, "slope_cm-1_per_GPa": 1.7, "kinetic_energy_and_motion": "B 98%"}, {"frequency_cm-1": 377, "symmetry": "B3u", "allowed_in": "infrared", "gruneisen_parameter": 0.59, "slope_cm-1_per_GPa": 1.2, "kinetic_energy_and_motion": "B 97%"}, {"frequency_cm-1": 442, "symmetry": "B1u", "allowed_in": "infrared", "gruneisen_parameter": 0.58, "slope_cm-1_per_GPa": 1.4, "kinetic_energy_and_motion": "B 98%"}, {"frequency_cm-1": 478, "symmetry": "B2g", "allowed_in": "Raman", "gruneisen_parameter": 1.48, "slope_cm-1_per_GPa": 4.0, "kinetic_energy_and_motion": "B 98%; stretches Ir–B"}, {"frequency_cm-1": 504, "symmetry": "B2u", "allowed_in": "infrared", "gruneisen_parameter": 1.39, "slope_cm-1_per_GPa": 4.0, "kinetic_energy_and_motion": "B 95%; stretches Ir–B"}, {"frequency_cm-1": 547, "symmetry": "Ag", "allowed_in": "Raman", "gruneisen_parameter": 1.3, "slope_cm-1_per_GPa": 4.0, "kinetic_energy_and_motion": "B 99%; stretches Ir–B"}, {"frequency_cm-1": 577, "symmetry": "Au", "allowed_in": "neither Raman nor infrared", "gruneisen_parameter": 1.07, "slope_cm-1_per_GPa": 3.5, "kinetic_energy_and_motion": "B 100%; stretches Ir–B"}, {"frequency_cm-1": 636, "symmetry": "B1u", "allowed_in": "infrared", "gruneisen_parameter": 2.45, "slope_cm-1_per_GPa": 8.8, "kinetic_energy_and_motion": "B 97%; stretches Ir–B"}, {"frequency_cm-1": 674, "symmetry": "B3u", "allowed_in": "infrared", "gruneisen_parameter": 2.15, "slope_cm-1_per_GPa": 8.2, "kinetic_energy_and_motion": "B 98%; stretches Ir–B"}, {"frequency_cm-1": 688, "symmetry": "B3g", "allowed_in": "Raman", "gruneisen_parameter": 2.08, "slope_cm-1_per_GPa": 8.1, "kinetic_energy_and_motion": "B 98%; stretches Ir–B"}, {"frequency_cm-1": 796, "symmetry": "B1g", "allowed_in": "Raman", "gruneisen_parameter": 1.66, "slope_cm-1_per_GPa": 7.4, "kinetic_energy_and_motion": "B 100%; stretches Ir–B"}], "bulk_modulus_GPa": 177, "percent_change_of_axes_for_1_percent_of_volume": {"a": 0.38, "b": 0.29, "c": 0.33}}, "ground_state": {"method": "r²SCAN", "program": "dft", "energy_above_hull_meV_per_atom": 0, "magnetic_order": "none"}, "notes_on_the_results": {"notes": ["If it's really a metal, free electrons largely hide the infrared lines.", "A separate calculation of its harmonic spectrum, by frozen waves, found no imaginary mode at its own wavevectors."]}, "run_times": {"this_property": ["r²SCAN relaxation in a fixed cell, 6 runs (10 atoms, 576 k-points): from 10 s (2 steps) to 15 s (4 steps) on 16 vCPUs (AMD EPYC), summing to 79 s.", "r²SCAN DFPT Γ-point phonons with their ground state, 3 runs (10 atoms, 576 k-points): 10 to 12 min each on 16 vCPUs (AMD EPYC), summing to 33 min.", "Together these used 9.2 vCPU-hours."]}}